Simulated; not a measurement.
{"formula": "IrPd12Pt3", "space_group": "P4/mmm", "property": "magnetic ground state among collinear orders", "method": {"name": "r²SCAN", "program": "dft", "known_error": "On metals with no moment on V to Ni or in an f shell in our tests, it told rightly whether a magnet has a net moment or is an antiferromagnet in 4 of 7, gave moments to 7 of 18 that have no magnetic order, and made weak magnets' moments several times too large. Its competing phases and elements may have used any of our builds. Put on one zero, their energies agreed within 0.13 meV per atom in nine of ten, but about one magnetic run in fifty ended in another state."}, "notes": ["The moments are spins alone, and a site's is that within a sphere whose radius is about 0.4 of its atom's shortest bond.", "A label such as Pd1 counts that element's sites, in the structure's order.", "The values with spin–orbit coupling rest on a further run, with no atom moved and the spins started along c. All the others leave it out.", "The magnetic orders were compared without spin–orbit coupling, which is strong on Pt, and can change which is lowest."], "caution": "Some of these results are doubtful; see the notes after them.", "structure": {"cell": {"a": 3.904, "c": 15.657}, "sites": [["Ir", "1a", 0, 0, 0], ["Pd", "1c", 0.5, 0.5, 0], ["Pd", "1d", 0.5, 0.5, 0.5], ["Pd", "2h", 0.5, 0.5, 0.2487], ["Pd", "4i", 0, 0.5, 0.122], ["Pd", "4i", 0, 0.5, 0.3747], ["Pt", "1b", 0, 0, 0.5], ["Pt", "2g", 0, 0, 0.2486]], "relaxed_in": "r²SCAN", "starting_structure": "a calculated one from the Alexandria database"}, "values": {"magnetic_order": "ferromagnetic", "kind_of_order_is_decided_in_this_method": false, "net_moment_μB_per_formula_unit": 3.88, "magnetisation_T": 0.19, "site_moments_μB": {"Ir": 0.32, "Pd1": 0.16, "Pd2": 0.32, "Pd3": 0.24, "Pd4": 0.15, "Pd5": 0.31, "Pt1": 0.41, "Pt2": 0.24}, "spin_polarisation_at_fermi_level_percent": -9, "with_spin_orbit": {"sizes_of_spin_moments_μB": {"Ir": 0.17, "Pd": 0.12, "Pt": 0.13}, "net_spin_moment_μB_per_formula_unit": 1.87}, "without_it_on_the_same_k_points": {"sizes_of_spin_moments_μB": {"Ir": 0.62, "Pd": 0.29, "Pt": {"from": 0.26, "to": 0.39}}, "net_spin_moment_μB_per_formula_unit": 4.79}, "list_of_orders": [{"order": "parallel spins (0.5 μB on Ir)", "energy_meV_per_magnetic_atom": 0}, {"order": "no moments", "energy_meV_per_magnetic_atom": 2.6}]}, "ground_state": {"method": "r²SCAN", "program": "dft", "energy_above_hull_meV_per_atom": 42}, "notes_on_the_results": {"notes": ["By their coarse meshes of k-points, the list's energies can be several meV off.", "The polarisation is averaged over about 0.1 eV, and is negative since it favours the minority spin.", "The magnetic order is undecided, since the lowest states are too close to rank with confidence. One of them has no moments, and the values are for another. DFT often gives a metal weak moments that the real one lacks, so this one's may not be real.", "This is the lowest state found from 13 collinear starts. The list's distances and energies, per magnetic atom, are from rougher runs with fewer k-points, on the structure relaxed from parallel spins. With the two compared states relaxed and with the full k-points, the best other state lies 2.6 meV per magnetic atom higher. The atoms that count as magnetic here are all of the Ir, 7/12 of the Pd and all of the Pt."]}}